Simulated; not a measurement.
{"formula": "Eu3WO6Cl3", "space_group": "P6_3/m", "property": "electric field gradients and quadrupole couplings", "method": {"name": "r²SCAN", "program": "dft", "known_error": "In our tests on 74 crystals, none a known magnet or with a U, 83 quadrupole couplings lay typically 10% from the measured ones, but small ones can be far off, and in four salts with nearly degenerate d orbitals Fe's Mössbauer splittings were mostly 1.6 to 3 times too large."}, "notes": ["The gradients are for atoms at rest. Vzz is the tensor's principal value of largest size. A coupling is the size of eQVzz/h, for the isotope's tabulated quadrupole moment Q (Stone, IAEA, INDC(NDS)-0833, 2021).", "Spin–orbit coupling is left out, which can move the gradients at and beside Eu and W. In our tests it moved some heavy elements' by next to nothing, and Bi's in Bi₂Se₃ by over half.", "We haven't compared a gradient at W with measurement, so the known error doesn't cover it.", "The remaining notes are on the crystal's structure and ground state.", "r²SCAN puts Eu's filled 4f levels too high, which narrows the gap of a compound of divalent Eu or closes it, and its volume can be 5% too small. It also binds trivalent Eu too weakly, by about 0.6 eV for each Eu atom beyond its usual error, in our test against measurement.", "Beside the open 4f shell of trivalent Ce, Eu or Yb, the gap in r²SCAN usually opens at the 4f levels, and was 4 to 8 times too narrow in our tests on five oxides.", "r²SCAN can choose the wrong magnetic order, or give one to a crystal that really has none."], "caution": "The crystal's structure or ground state is in some doubt; see the notes after the results.", "structure": {"cell": {"a": 9.202, "c": 5.292}, "sites": [["Eu", "6h", 0.4051, 0.0915, 0.25], ["W", "2c", "1/3", "2/3", 0.25], ["O", "12i", 0.1601, 0.5235, 0.017], ["Cl", "6h", 0.0496, 0.8076, 0.25]], "relaxed_in": "r²SCAN", "starting_structure": "a calculated one from the Materials Project"}, "values": {"sites": {"Eu": {"Vzz_1e21_V_per_m2": null}, "W": {"Vzz_1e21_V_per_m2": -50.1, "asymmetry": 0.0}, "O": {"Vzz_1e21_V_per_m2": 2.65, "asymmetry": 0.73, "isotope": "17O", "quadrupole_coupling_size_MHz": 1.64, "highest_NQR_line_MHz": 0.453}, "Cl": {"Vzz_1e21_V_per_m2": -3.66, "asymmetry": 0.13, "Vzz_axis": "at right angles to c", "isotope": "35Cl", "quadrupole_coupling_size_MHz": 7.24, "highest_NQR_line_MHz": 3.63}}}, "ground_state": {"method": "r²SCAN", "program": "dft", "energy_above_hull_meV_per_atom": 0, "magnetic_order": "antiferromagnetic"}, "notes_on_the_results": {"notes": ["In 10²¹ V/m², Vzz comes out as −4.19 (asymmetry 0.34) at Eu. That isn't given as a value, since the f shell isn't half full, and this calculation can't be relied on for which of its orbitals are filled.", "Among the atoms of Cl, Vzz lies along 3 different directions.", "By Löwdin's projections, Cl's p orbital along the axis of Vzz holds 1.85 electrons, and the two across it 1.78 each on average. These counts move charge from anions to cations, so they compare only between sites with like neighbours, and to about 0.03 electron. In our tests an imbalance of under 0.2 electron followed the gradient poorly.", "The gradients are those of the magnetic state, whose order, uneven filling of the orbitals or slight distortion can give a site a gradient or an asymmetry that the structure's symmetry forbids. Where it makes a site's atoms differ, the largest is given. Vzz runs from −4.19 to −3.98 at Eu. An NQR line leaves out the hyperfine field of that order, which would split it.", "The remaining notes are on the crystal's structure and ground state.", "Its Eu has a moment of about 6 μB, which marks it as trivalent, or nearly so. The real trivalent ion has no moment in its ground state, since its orbital moment, which is left out here, cancels its spin. r²SCAN also puts its one empty majority-spin 4f level at or just above the Fermi level, which closes any real gap or makes it far too narrow."]}, "run_times": {"this_property": ["r²SCAN single point with electric field gradients (26 atoms, 112 k-points, spin-polarised): 6.1 min on 16 vCPUs (Intel Xeon).", "r²SCAN single point (26 atoms, 112 k-points, spin-polarised): 9.1 min on 16 vCPUs (Intel Xeon).", "Together these used 4.0 vCPU-hours."]}}